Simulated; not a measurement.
{"formula": "Ca3HfZr2N6", "space_group": "C2/m", "property": "point defect", "of": {"defect": "Al on Zr's site"}, "method": {"name": "HSE06 supercell at one k-point, with the atoms held where r²SCAN left them after a search in PBEsol, and corrected for its size", "program": "VASP 6.6.1, with our DFT code for the band gap and the permittivities, and pydefect 0.10.1 for the correction"}, "notes": ["Charges from +3 to −1 were calculated, in a supercell of 72 atoms whose images lie 9.9 Å apart. There, at one mean-value k-point, away from Γ, VASP relaxed 17 defect structures with PBEsol, and then, with r²SCAN, the best at each charge that the defect held. A relaxation stops, often at its first step in the second functional, once it is predicted to gain under 4 meV more in the first or 8 meV in the second, and that gain is counted. One that runs out of steps may have up to 50 meV left. The size correction (after Kumagai and Oba) uses a static permittivity of 29 to 93 by axis.", "This Al has no valence electron left to give once the defect's charge is −1, so at +3 the further holes are on the host's atoms. Only the nearest neighbours are listed, so longer bonds may be left out."], "caution": "Some of these results are doubtful; see the notes after them.", "structure": {"cell": {"a": 14.691, "b": 3.3, "c": 6.767, "beta": 105.31}, "sites": [["Ca", "2a", 0, 0, 0], ["Ca", "4i", 0.3335, 0, 0.6664], ["Hf", "2c", 0, 0, 0.5], ["Zr", "4i", 0.3337, 0, 0.1672], ["N", "4i", 0.1578, 0, 0.6016], ["N", "4i", 0.1744, 0, 0.0638], ["N", "4i", 0.4927, 0, 0.2718]], "relaxed_in": "r²SCAN", "starting_structure": "a calculated one from the Alexandria database"}, "values": {"host_band_gap_eV": 1.41, "further_charges_may_be_stable": true}, "ground_state": {"method": "r²SCAN", "program": "our DFT code", "energy_above_hull_meV_per_atom": 1, "magnetic_order": "none"}, "notes_on_the_results": {"notes": ["VASP then ran HSE06 on five of the defect's structures and on the perfect cell, with the atoms held. Those are the states that were stable in r²SCAN or might become so, and the hybrid hasn't tested any other charge. The valence-band top is the perfect cell's highest level, moved by r²SCAN's step from its k-point to the true top, and the gap of 1.4 eV is HSE06's by our DFT code. These values leave out spin–orbit coupling, which narrows the ground state's gap by 0.02 eV.", "As the Fermi level rises through the gap, the defect's charge goes from +3 to −1. (+3/−1) lies 0.31 eV above the valence-band top and 1.10 eV below the conduction-band bottom. It takes more than one electron at once (negative U), and there the charge +2 lies 0.08 eV higher, +1 lies 0.74 eV higher and 0 lies 0.31 eV higher by a hydrogen-like estimate.", "Counting from the valence-band top, the study from r²SCAN's energies, in the same gap, has (+3/−1) at 0.23 eV.", "At a charge of −1, it has 6 N at 2.20 to 2.25 Å, where Zr had 6 N at 2.26 Å. At a charge of +3, it has 4 N at 1.86 to 1.97 Å, where Zr had 6 N at 2.26 Å (of which 2 N are now 2.71 to 2.76 Å away), and lies 0.6 Å off the site, and one N atom has moved 1.9 Å off its site, and two N have formed a bond of 1.31 Å.", "At a charge of +3, HSE06 leaves a force of 1.6 eV/Å, net of any in the perfect cell, on an atom, so that state might gain up to some tenths of an eV by relaxing.", "The remaining notes are on the crystal's structure and ground state.", "At its size, the gap in r²SCAN is typically 20 to 40% too narrow, by our tests, and can be under half the real one."], "on_the_method": {"known_error": "Only two deep acceptors' levels were checked, which were 0.06 and 0.13 eV deeper than measured."}}, "run_times": {"this_property": ["Our DFT code, r²SCAN single point (12 atoms, 64 k-points): 11 s on 4 vCPUs (AMD EPYC).", "Our DFT code, HSE06 single point with band energies (12 atoms, 96 k-points, bands at 2 k-points): 52 min on 16 vCPUs (AMD EPYC).", "Our DFT code, r²SCAN single point with band energies (12 atoms, 135 k-points, bands at 4 k-points): 20 s on 4 vCPUs (Intel Xeon).", "Our DFT code, r²SCAN DFPT Γ-point phonons, permittivity and Born charges with their ground state (12 atoms, 160 k-points, further k-points of its own for the field's response): 89 s on 16 vCPUs (AMD EPYC).", "pydefect, finite-size charge corrections, 24 runs: 2 to 4 s each on 4 vCPUs, summing to 57 s.", "Its runs, timed or not, include those on the perfect crystal, and the semilocal search for the defect's structures."]}}